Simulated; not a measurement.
{"formula": "Ti6NiP2", "space_group": "P-62m", "property": "orbital make-up of the electronic states", "method": {"name": "r²SCAN, with Löwdin's projections of the states", "program": "our DFT code", "known_error": "In our tests on 61 crystals, our DFT code and VASP agreed within 0.05 eV on a centre and 1 point on a share nine times in ten, but another choice of orbitals often changes a share by 10 to 60% of itself, and typically moves a centre by 0.1 eV, or by 0.3 for an early metal's d and 0.7 for a metal's p."}, "notes": ["Our DFT code projects the states on free atoms' orbitals, made orthogonal by Löwdin's method, and our own script averages over energy, so counts and shares are approximate.", "A shell's centre is the mean energy of the middle 80% of its filled states, over all its element's atoms, and its marks are the means around their 10% and 90% points. Its count includes its share of the bonds, so a formally empty shell has one too.", "Energies are from the Fermi level, and states are counted down to −12 eV, or −17 for Ti 3d and P 3p. A shell may have gaps between its marks, so its centre is a mean and needn't be a level. Weight in a distant band can pull a mark far out, and the centre too.", "Densities of states are of both spins, and are converged to about 5%, except beside narrow peaks and in dips. Those at the Fermi level are averaged over about 0.1 eV, so beside a steep edge they take in its tail.", "The rest of the states lies in shells that aren't named, such as most elements' outer s, or in no orbital, as between the atoms. Most metals' empty p shells aren't projected on, so their neighbours' counts and shares take in part of that weight."], "values": {"filled_shells": {"Ti 3d": {"electrons_per_atom": 3.0, "centre_eV": -1.6, "lower_mark_eV": -4.4, "upper_mark_eV": -0.3}, "Ni 3d": {"electrons_per_atom": 8.7, "centre_eV": -2.96, "lower_mark_eV": -3.4, "upper_mark_eV": -1.8}, "P 3p": {"electrons_per_atom": 3.9, "centre_eV": -4.15, "lower_mark_eV": -5.6, "upper_mark_eV": -2.0}}, "states_at_the_fermi_level_per_eV_per_atom": 0.8, "mean_states_per_eV_per_atom_in_ranges_from_the_fermi_level": {"−1.5 to 0 eV": 1.02, "−0.3 to 0 eV": 0.85, "0 to 0.3 eV": 0.64, "0 to 1.5 eV": 0.8}, "shares_at_the_fermi_level_percent": {"Ti 3d": 85, "Ni 3d": 5, "P 3p": 2, "the rest": 8}, "states_at_the_fermi_level_per_eV_per_atom_of_its_element": {"Ti 3d": 1.02, "Ni 3d": 0.37, "P 3p": 0.059}}, "structure": {"cell": {"a": 6.788, "c": 3.322}, "sites": [["Ti", "3f", 0.4145, 0, 0], ["Ti", "3g", 0.7451, 0, 0.5], ["Ni", "1a", 0, 0, 0], ["P", "2d", "1/3", "2/3", 0.5]], "relaxed_in": "r²SCAN", "starting_structure": "a calculated one from the Open Quantum Materials Database"}, "ground_state": {"method": "r²SCAN", "program": "our DFT code", "energy_above_hull_meV_per_atom": 24, "magnetic_order": "none"}, "notes_on_the_results": {"notes": ["Within 1.5 eV of the Fermi level the density of states, per eV and atom and averaged over about 0.1 eV, is highest (1.56) at −0.55 eV. It stays above half of that from −1.03 to +0.03 eV. Within 1.5 eV of the Fermi level it is lowest (0.44) at +0.45 eV."]}, "run_times": {"this_property": ["Our DFT code, r²SCAN single point with density of states (9 atoms, 396 k-points, 2,420-point k-mesh for the density of states): 60 s on 4 vCPUs (AMD EPYC)."]}}